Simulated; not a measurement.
{"formula": "Ca2RuSi2", "space_group": "C2/m", "property": "Bader charges", "method": {"name": "r²SCAN, with Bader's analysis of the density", "program": "our DFT code", "known_error": "In our tests on over 100 crystals, our DFT code's and VASP's mean charges of an element differed by 0.01 e in the median, and by about 0.3 e at most, in perchlorates, where our DFT code's match a calculation with all the electrons."}, "notes": ["Sites are numbered by element in the order of the structure's list, and are given only where an element's atoms differ by 0.05 e or more.", "A Bader charge is not an oxidation state: in a salt it's usually smaller, and in an alloy it also counts how the atoms share the space.", "Our own script averages the atoms' charges, and gives any maximum of the density on a bond between two like atoms of a non-metal or metalloid to those atoms.", "Electrons between the atoms, as in an electride, count as an atom's unless the density has a maximum there."], "structure": {"cell": {"a": 10.894, "b": 4.294, "c": 10.313, "beta": 120.61}, "sites": [["Ca", "4i", 0.0106, 0, 0.1763], ["Ca", "4i", 0.1862, 0, 0.603], ["Ru", "4i", 0.275, 0, 0.1227], ["Si", "4i", 0.336, 0, 0.9332], ["Si", "4i", 0.4913, 0, 0.3756]], "relaxed_in": "r²SCAN", "starting_structure": "a calculated one from the Alexandria database"}, "values": {"mean_charges_e": {"Ca": 1.34, "Ru": -1.24, "Si": -0.72}, "charges_of_unlike_sites_e": {"Si1": -0.16, "Si2": -1.27}, "mean_basin_volumes_Å3": {"Ca": 14.4, "Ru": 24.0, "Si": 25.5}}, "ground_state": {"method": "r²SCAN", "program": "our DFT code", "energy_above_hull_meV_per_atom": 56, "magnetic_order": "none"}, "run_times": {"this_property": ["Our DFT code, r²SCAN single point with Bader charges (10 atoms, 480 k-points): 14 s on 16 vCPUs (AMD EPYC)."]}}